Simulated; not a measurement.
{"material": "amorphous As₁₅Te₈₅", "family": "infrared chalcogenide glasses", "design": {"base": "Te", "second": "As", "second_percent": 15, "third": null, "third_percent": 0, "fourth": null, "fourth_percent": 0}, "nominal_atomic_percent": {"As": 15.0, "Te": 85.0}, "method": "One cell of this glass, which learned potentials quenched from the melt and DFT then relaxed. One cell's values scatter about the glass's. The melts were cooled under a load, which was chosen to bring six trial glasses near their measured densities. So fast a quench leaves more disorder than a real glass has, and the composition may really crystallise or unmix. VASP then calculated the cells in r²SCAN+rVV10 at one k-point, without spin. A cell counts as relaxed if no force is over 0.15 eV/Å. A learned potential proposes how the ions follow a strain or a field, and directions in which it slides are pinned. That can leave one cell's modulus a fifth too high. The moduli are Voigt's averages, an upper bound. Neighbours are counted within 0.4 Å of the sum of their covalent radii but not across four-membered rings, and their means are over the atoms. The mean bond length averages each kind of bond's median. The formation energy is from the elements' crystals and molecules, whose runs had their own cutoff and k-meshes, with no correction. The electrons' responses are plain r²SCAN's. The spectrum is of independent electrons on a finer mesh, with the empty bands raised by HSE06's shift. Tauc's line is fitted where α is 100,000 to 400,000 per cm. The index is at 1550 nm, from that spectrum alone. The index leaves out the defects' absorption, below the Tauc gap or under 0.25 eV in r²SCAN. A nearly gapless cell's index can be a fifth from the others'.", "check_against_measurements": {"summary": "Against measurements on chalcogenide films and glasses, this method's mean error, and its root-mean-square error in a change, were: density 3% low and 4% (32 cases, and 1 with no value); Young's modulus 14% low and 20% (32 cases); index 7% high and 11% (18 cases); dielectric constant κ 4% high and 24% (8 cases, and 2 with no value); Tauc gap 22% low and 29% (27 cases). Over amorphous materials of all sorts, they were 1% high and 2% for 50 bond lengths, and 1% high and 13% for 53 coordination numbers. Between like materials the Tauc gap did no better than predicting no change. There were too few cases to judge dielectric constant κ. No formation energy or thermal conductivity was compared.", "properties": {"density": {"bar": "met", "least_change_taken_as_resolved": "10%"}, "Young's modulus": {"bar": "missed, with an error in a change of 20%, against a bar of 13% and 44% for predicting no change", "least_change_taken_as_resolved": "22%"}, "refractive index": {"bar": "missed, with an error in a change of 11%, against a bar of 3.5% and 22% for predicting no change", "least_change_taken_as_resolved": "13%"}, "mean bond length": {"bar": "missed, with an error in a change of 2.7% among films, against a bar of 2% and 22% for predicting no change", "least_change_taken_as_resolved": "4%"}, "mean coordination number": {"bar": "missed, with an error in a change of 13% (15% among films), against a bar of 10% and 69% for predicting no change", "least_change_taken_as_resolved": "17%"}}, "failed": {"Tauc gap, between like materials": "an error in a change of 29%, against a bar of 9% and 24% for predicting no change"}}, "atoms_in_the_cell": {"As": 14, "Te": 83}, "density_g_per_cm3": 5.572, "youngs_modulus_gpa": 17.796, "mean_coordination": 2.371, "mean_bond_length_angstrom": 2.774, "formation_energy_ev_per_atom": 0.127, "bulk_modulus_gpa": 16.075, "shear_modulus_gpa": 6.764, "failures": [], "structure_from_the_learned_potential": {"cubic_cell_side_angstrom": 14.89, "positions_angstrom": {"As": [[13.329, 14.612, 3.945], [8.779, 4.26, 5.116], [12.171, 13.455, 0.736], [0.035, 11.463, 14.027], [5.742, 7.534, 2.336], [12.562, 12.439, 2.976], [7.3, 11.726, 9.701], [14.24, 4.576, 13.456], [9.46, 1.52, 0.217], [9.639, 7.991, 0.85], [9.969, 8.345, 13.307], [6.312, 13.886, 13.99], [13.379, 6.564, 14.752], [5.45, 1.553, 1.438]], "Te": [[3.066, 12.234, 5.556], [3.645, 1.62, 3.496], [3.658, 13.202, 2.016], [0.897, 9.868, 1.081], [9.144, 3.177, 10.682], [4.085, 10.375, 0.044], [12.943, 2.782, 0.091], [4.26, 4.706, 13.025], [3.308, 11.515, 11.592], [8.493, 10.593, 0.955], [13.585, 2.717, 9.814], [11.281, 10.581, 5.817], [8.809, 9.404, 8.084], [1.579, 1.73, 6.856], [2.923, 9.376, 4.134], [0.109, 8.808, 4.924], [13.379, 3.229, 6.169], [7.721, 13.991, 7.354], [0.574, 9.849, 12.03], [6.561, 13.798, 1.792], [13.485, 11.417, 10.439], [6.686, 10.736, 13.774], [4.129, 7.625, 13.742], [1.527, 4.442, 8.873], [9.577, 5.829, 12.625], [11.275, 1.465, 13.112], [11.444, 1.336, 3.192], [11.038, 0.34, 9.358], [10.061, 12.035, 3.791], [11.423, 5.068, 3.387], [9.377, 12.013, 11.323], [6.644, 3.606, 9.448], [14.106, 5.568, 2.758], [7.033, 10.112, 5.326], [4.0, 7.522, 7.4], [10.473, 5.176, 0.621], [7.001, 9.156, 10.27], [12.903, 5.072, 11.249], [4.286, 10.84, 7.686], [9.514, 2.462, 6.821], [7.633, 2.39, 2.685], [1.923, 2.786, 12.393], [9.7, 5.779, 7.095], [7.03, 6.914, 13.612], [0.337, 3.29, 3.878], [12.573, 8.126, 12.749], [11.252, 7.985, 4.488], [10.874, 8.168, 9.689], [0.799, 6.782, 6.849], [3.961, 7.6, 10.236], [12.281, 11.235, 14.206], [0.329, 11.414, 6.105], [7.359, 4.816, 0.961], [11.87, 8.996, 1.952], [4.166, 0.952, 7.706], [7.18, 1.63, 13.694], [12.512, 14.495, 6.495], [3.435, 6.696, 3.33], [1.42, 6.582, 10.716], [8.847, 0.447, 11.222], [0.223, 14.288, 7.698], [9.602, 0.164, 5.214], [14.609, 1.042, 11.698], [5.424, 13.235, 10.815], [6.132, 4.738, 5.175], [7.436, 7.258, 4.331], [5.462, 10.173, 2.875], [4.015, 4.681, 7.58], [3.992, 1.153, 11.597], [6.283, 12.96, 5.274], [0.804, 12.894, 2.169], [1.086, 7.292, 14.741], [3.725, 14.576, 14.164], [14.765, 0.349, 0.675], [13.183, 9.266, 8.728], [7.473, 6.098, 8.735], [13.095, 5.759, 7.22], [1.673, 2.426, 1.272], [9.512, 13.759, 0.573], [10.883, 12.482, 8.979], [4.47, 4.214, 0.836], [1.988, 11.216, 9.151], [5.763, 1.688, 5.466]]}}, "structure_relaxed_by_dft": {"cubic_cell_side_angstrom": 15.138, "positions_angstrom": {"As": [[13.778, 14.794, 4.294], [9.234, 3.911, 5.496], [12.595, 14.295, 0.937], [0.207, 11.999, 14.497], [6.036, 7.256, 1.765], [12.913, 12.839, 2.95], [7.129, 11.975, 9.586], [14.544, 4.659, 14.044], [9.526, 1.567, 0.246], [9.729, 8.127, 0.857], [10.203, 8.596, 13.598], [6.521, 14.157, 14.235], [13.625, 6.723, 0.144], [5.252, 1.701, 1.57]], "Te": [[3.234, 11.855, 5.475], [3.663, 1.802, 3.722], [3.795, 13.092, 1.863], [0.591, 10.205, 1.377], [9.024, 3.455, 10.763], [3.802, 10.609, 0.302], [12.851, 3.038, 0.311], [2.755, 5.543, 12.882], [3.17, 12.014, 11.635], [8.249, 10.648, 0.892], [14.031, 3.3, 9.964], [11.387, 11.05, 5.774], [8.907, 9.257, 8.63], [2.158, 1.669, 7.021], [3.32, 8.981, 4.044], [0.103, 8.651, 5.028], [13.037, 3.605, 6.27], [7.557, 13.959, 7.548], [0.556, 10.386, 12.456], [6.93, 14.032, 1.669], [13.565, 11.696, 10.89], [6.311, 10.82, 14.094], [4.163, 7.849, 13.609], [1.856, 3.99, 8.901], [9.82, 6.126, 12.789], [11.327, 1.718, 13.435], [11.841, 1.356, 3.839], [11.39, 0.482, 9.743], [10.377, 12.548, 3.63], [11.619, 5.336, 3.368], [9.157, 12.369, 11.28], [6.561, 3.65, 9.186], [14.34, 5.713, 2.925], [7.488, 9.342, 5.116], [4.139, 7.549, 7.252], [10.724, 5.405, 0.663], [7.052, 9.285, 10.713], [13.361, 5.35, 11.851], [4.212, 10.659, 7.813], [9.651, 2.199, 7.409], [7.499, 2.718, 2.646], [1.719, 2.354, 12.918], [9.583, 6.058, 6.855], [6.963, 6.827, 13.136], [0.088, 3.608, 4.639], [12.822, 8.532, 13.461], [11.335, 8.509, 4.523], [11.105, 8.275, 10.099], [0.739, 6.854, 7.09], [4.207, 7.754, 10.035], [12.757, 12.389, 14.272], [0.456, 11.245, 5.932], [6.913, 5.111, 0.207], [11.898, 9.162, 1.892], [4.807, 0.259, 7.666], [7.291, 1.622, 13.94], [13.342, 14.57, 6.924], [3.843, 6.367, 2.879], [1.588, 6.615, 10.556], [9.042, 0.741, 11.44], [0.833, 14.375, 7.728], [9.956, 0.116, 5.513], [14.677, 1.2, 11.685], [5.328, 13.604, 10.637], [6.542, 4.219, 4.859], [7.855, 6.725, 3.677], [5.746, 10.007, 3.045], [4.209, 4.572, 7.346], [4.057, 1.287, 11.867], [6.674, 12.257, 5.502], [1.217, 13.809, 2.664], [0.987, 7.787, 0.096], [3.929, 14.734, 14.19], [0.019, 0.57, 0.978], [13.271, 9.632, 9.063], [7.638, 6.144, 8.956], [13.32, 6.019, 7.793], [1.653, 2.925, 1.667], [9.743, 14.073, 0.726], [11.016, 12.868, 9.324], [4.119, 3.882, 0.471], [1.918, 11.232, 9.244], [6.034, 1.189, 5.308]]}}, "run_times": ["melt and quench on a learned NEP in LAMMPS, and an anneal on PET-MAD-S 1.6, 6 runs (97 to 104 atoms): 638 to 865 s each on 4 vCPUs (Intel Xeon).", "r²SCAN+rVV10 relaxation in VASP, 6 runs (97 to 104 atoms): 1,815 to 4,637 s each on 16 vCPUs (AMD EPYC).", "r²SCAN response to a field in VASP, with no result, 3 runs: 98 to 213 s each on 16 vCPUs (AMD EPYC, Intel Xeon).", "r²SCAN+rVV10 elastic constants in VASP, 6 runs (97 to 104 atoms): 1,263 to 3,116 s each on 16 vCPUs (AMD EPYC).", "HSE06 levels in VASP, 4 runs (97 to 104 atoms): 222 to 447 s each on 16 vCPUs (AMD EPYC, Intel Xeon).", "r²SCAN optical spectrum in VASP, 4 runs (97 to 104 atoms): 512 to 882 s each on 16 vCPUs (AMD EPYC, Intel Xeon).", "r²SCAN response to a field in VASP (97 atoms): 7,811 s on 16 vCPUs (AMD EPYC).", "r²SCAN+rVV10 force constants in VASP (97 atoms): 517 s on 16 vCPUs (AMD EPYC)."]}